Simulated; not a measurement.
{"formula": "Sc4RuGa3", "space_group": "Pmm2", "property": "electric field gradients and quadrupole couplings", "method": {"name": "r²SCAN", "program": "dft", "known_error": "In our tests on 74 crystals, 83 quadrupole couplings of various elements lay typically 10% from the measured ones, and within 25% four times in five, though small ones can be far off."}, "notes": ["The gradients are for atoms at rest. Vzz is the tensor's principal value of largest size. A coupling is the size of eQVzz/h, for the isotope's tabulated quadrupole moment Q (Stone, IAEA, INDC(NDS)-0833, 2021). A site's number counts its element's sites in the structure's order."], "caution": "Some of these results are doubtful; see the notes after them.", "structure": {"cell": {"a": 3.465, "b": 4.221, "c": 10.377}, "sites": [["Sc", "1a", 0, 0, 0], ["Sc", "1b", 0, 0.5, 0.3241], ["Sc", "1c", 0.5, 0, 0.5329], ["Sc", "1d", 0.5, 0.5, 0.8103], ["Ru", "1a", 0, 0, 0.743], ["Ga", "1b", 0, 0.5, 0.5916], ["Ga", "1c", 0.5, 0, 0.244], ["Ga", "1d", 0.5, 0.5, 0.093]], "relaxed_in": "r²SCAN", "starting_structure": "a calculated one from the Alexandria database"}, "values": {"sites": {"Sc1": {"Vzz_1e21_V_per_m2": -1.71, "asymmetry": 0.64, "isotope": "45Sc", "quadrupole_coupling_size_MHz": 9.09, "highest_NQR_line_MHz": 1.86}, "Sc2": {"Vzz_1e21_V_per_m2": 1.25, "asymmetry": 0.05, "isotope": "45Sc", "quadrupole_coupling_size_MHz": 6.66, "highest_NQR_line_MHz": 1.43}, "Sc3": {"Vzz_1e21_V_per_m2": 1.75, "asymmetry": 0.72, "isotope": "45Sc", "quadrupole_coupling_size_MHz": 9.32, "highest_NQR_line_MHz": 1.89}, "Sc4": {"Vzz_1e21_V_per_m2": 2.41, "asymmetry": 0.03, "isotope": "45Sc", "quadrupole_coupling_size_MHz": 12.8, "highest_NQR_line_MHz": 2.74}, "Ru": {"Vzz_1e21_V_per_m2": -4.29, "asymmetry": 0.08, "isotope": "101Ru", "quadrupole_coupling_size_MHz": 47.7, "highest_NQR_line_MHz": 14.3}, "Ga1": {"Vzz_1e21_V_per_m2": 9.32, "asymmetry": 0.37, "Vzz_axis": "along a", "isotope": "69Ga", "quadrupole_coupling_size_MHz": 38.6, "highest_NQR_line_MHz": 19.7}, "Ga2": {"Vzz_1e21_V_per_m2": 4.26, "asymmetry": 0.07, "Vzz_axis": "along a", "isotope": "69Ga", "quadrupole_coupling_size_MHz": 17.6, "highest_NQR_line_MHz": 8.82}, "Ga3": {"Vzz_1e21_V_per_m2": 4.74, "asymmetry": 0.73, "Vzz_axis": "along a", "isotope": "69Ga", "quadrupole_coupling_size_MHz": 19.6, "highest_NQR_line_MHz": 10.6}}}, "ground_state": {"method": "r²SCAN", "program": "dft", "energy_above_hull_meV_per_atom": 79, "magnetic_order": "none"}, "notes_on_the_results": {"notes": ["By Löwdin's projections, Ga1's p orbital along the axis of Vzz holds 0.78 electrons, and the two across it 0.97 each on average; Ga2's p orbital along the axis of Vzz holds 0.81 electrons, and the two across it 0.88 each on average; Ga3's p orbital along the axis of Vzz holds 0.82 electrons, and the two across it 0.88 each on average. These counts move charge from anions to cations, so they compare only between sites with like neighbours, and to about 0.03 electron. In our tests an imbalance of under 0.2 electron followed the gradient poorly.", "At Sc1, Sc2, Sc3, Sc4 and Ru, a coarser mesh of k-points may change the gradient by up to a quarter, or by 0.04 × 10²¹ V/m² where it is small.", "The remaining notes are on the crystal's structure and ground state.", "Another structure of this formula, one from Alexandria in space group P4/mmm, lies 68 meV per atom below the crystal."]}, "run_times": {"this_property": ["r²SCAN single point with electric field gradients, 2 runs (8 atoms): 12 s (1,232 k-points) and 57 s (2,652 k-points) on 16 vCPUs.", "r²SCAN single point (8 atoms, 560 k-points): 60 s on 4 vCPUs (Intel Xeon).", "Together these used 22 vCPU-minutes."]}}